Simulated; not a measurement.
{"formula": "K2PaBr6", "space_group": "P2_1/c", "property": "electric field gradients and quadrupole couplings", "method": {"name": "r²SCAN+rVV10", "program": "dft", "known_error": "In our tests on 74 crystals, none a known magnet or with a U, 83 quadrupole couplings lay typically 10% from the measured ones, but small ones can be far off, and in four salts with nearly degenerate d orbitals Fe's Mössbauer splittings were mostly 1.6 to 3 times too large."}, "notes": ["The gradients are for atoms at rest. Vzz is the tensor's principal value of largest size. A coupling is the size of eQVzz/h, for the isotope's tabulated quadrupole moment Q (Stone, IAEA, INDC(NDS)-0833, 2021). A site's number counts its element's sites in the structure's order.", "Spin–orbit coupling is left out, which can move the gradients at and beside Pa. In our tests it moved some heavy elements' by next to nothing, and Bi's in Bi₂Se₃ by over half.", "The gradients are those of the magnetic state, whose order, uneven filling of the orbitals or slight distortion can give a site a gradient or an asymmetry that the structure's symmetry forbids. Where it makes a site's atoms differ, the largest is given. An NQR line leaves out the hyperfine field of that order, which would split it.", "The remaining notes are on the crystal's structure and ground state.", "Few compounds of Pa have been made, so a missing competing phase is likelier than usual.", "A partly filled 5f shell has several states in r²SCAN, and a calculation can end in one that is up to 0.1 eV per atom above the lowest, with another gap and another ranking of the magnetic orders.", "r²SCAN puts the filled 5f levels of protactinium too high and the empty ones too low, so the real gap may be much wider than r²SCAN's, as it was by 1.5 to 2 eV in our tests of three dioxides.", "With spin–orbit coupling a gap in r²SCAN+rVV10 is usually too narrow, so it needn't be nearer the real one than the gap without.", "r²SCAN+rVV10 can choose the wrong magnetic order, or give one to a crystal that really has none."], "caution": "Some of these results are doubtful; see the notes after them.", "structure": {"cell": {"a": 7.365, "b": 8.133, "c": 12.635, "beta": 123.91}, "sites": [["K", "4e", 0.2806, 0.09, 0.7488], ["Pa", "2a", 0, 0, 0], ["Br", "4e", 0.1568, 0.0224, 0.258], ["Br", "4e", 0.2267, 0.7028, 0.0479], ["Br", "4e", 0.3646, 0.1814, 0.05]], "relaxed_in": "r²SCAN+rVV10", "starting_structure": "a calculated one from the Alexandria database"}, "values": {"sites": {"K": {"Vzz_1e21_V_per_m2": -0.53, "asymmetry": 0.31, "isotope": "39K", "quadrupole_coupling_size_MHz": 0.776, "highest_NQR_line_MHz": 0.395}, "Pa": {"Vzz_1e21_V_per_m2": null}, "Br1": {"Vzz_1e21_V_per_m2": 4.8, "asymmetry": 0.59, "Vzz_axis": "towards a neighbouring Pa", "isotope": "79Br", "quadrupole_coupling_size_MHz": 35.8, "highest_NQR_line_MHz": 18.9}, "Br2": {"Vzz_1e21_V_per_m2": 6.39, "asymmetry": 0.88, "Vzz_axis": "towards a neighbouring Pa", "isotope": "79Br", "quadrupole_coupling_size_MHz": 47.7, "highest_NQR_line_MHz": 26.7}, "Br3": {"Vzz_1e21_V_per_m2": 4.8, "asymmetry": 0.59, "Vzz_axis": "towards a neighbouring Pa", "isotope": "79Br", "quadrupole_coupling_size_MHz": 35.9, "highest_NQR_line_MHz": 19.0}}}, "ground_state": {"method": "r²SCAN+rVV10", "program": "dft", "energy_above_hull_meV_per_atom": 0, "magnetic_order": "ferromagnetic", "kind_of_order_is_decided_in_this_method": false}, "notes_on_the_results": {"notes": ["In 10²¹ V/m², Vzz comes out as +4.69 (asymmetry 0.64) at Pa. That isn't given as a value, since the f shell may be partly filled, and this calculation can't be relied on for which of its orbitals are filled.", "By Löwdin's projections, Br1's p orbital along the axis of Vzz holds 1.73 electrons, and the two across it 1.83 each on average; Br2's p orbital along the axis of Vzz holds 1.74 electrons, and the two across it 1.84 each on average; Br3's p orbital along the axis of Vzz holds 1.74 electrons, and the two across it 1.84 each on average. These counts move charge from anions to cations, so they compare only between sites with like neighbours, and to about 0.03 electron. In our tests an imbalance of under 0.2 electron followed the gradient poorly.", "Where the asymmetry is near 1, Vzz's sign and axis say little.", "The remaining notes are on the crystal's structure and ground state.", "The ground state's moments on protactinium are the spins alone, without the orbital moments that spin–orbit coupling brings. The real moments on protactinium, and their order, may be quite different, or they may vanish.", "The magnetic order is undecided, since the lowest states are too close to rank with confidence. The spins lie 7.4 Å or more apart and hardly couple, so they would be paramagnetic at all but the lowest temperatures."]}, "run_times": {"this_property": ["r²SCAN+rVV10 single point with electric field gradients (18 atoms, 72 k-points, spin-polarised): 62 s on 16 vCPUs (Intel Xeon).", "r²SCAN+rVV10 single point (18 atoms, 72 k-points, spin-polarised): 53 s on 16 vCPUs (AMD EPYC).", "Together these used 31 vCPU-minutes."]}}